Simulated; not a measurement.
{"material": "amorphous SiO₂/largely crystalline HfO₂ with an oxide layer of 75% Li and 25% Ba", "family": "dipole layers between amorphous silica and largely crystalline hafnia", "design": {"dopant": "Li", "codopant": "Ba", "share": 25}, "added_cations_1e14_per_cm2": {"Ba": 1.81, "Li": 5.44}, "method": "Learned potentials made this structure. NEP89 quenched the two films, and PET-MAD relaxed them, and then, with every mass set to 25 u, melted the middle of the stack at 5000 K, held it at 3200 K for 4.5 ps, cooled it to 1400 K in 9 ps and then to 100 K, and relaxed it. r²SCAN at 500 eV (PAW, Γ point, dipole correction) then relaxed it for up to 12 steps, towards 0.12 eV/Å. Atoms tagged 0 stayed where the potentials put them, and those tagged 2 moved as one body. The undoped stacks' and crystalline oxides' values were calculated beforehand in the DFT code, with the same PAW files. A threshold shift is the vacuum step of a blank, which is the same stack with a layer of HfO₂, less this stack's.", "check_against_measurements": "This method missed its check: for six elements, differences between mean shifts were 0.32 V off, where 0.25 was allowed and predicting no change gives 0.44. That supports a large change's direction, and not its size. The other quantities are unchecked. No measured shift was compared for Ba. No measured shift was compared for Li.", "limits": "There is no silicon channel, gate metal or fixed charge, and the layer was put at the interface by hand. The potentials have no explicit long-range electrostatics. PET-MAD's energies favour large dipoles more than r²SCAN's do, so it probably exaggerates differences between layers. The slab's free faces can set its gap. The melt's height is fixed by an assumed volume for each oxide, which the added thickness mostly repeats.", "note": "This is one small glass. Its step scatters from glass to glass by 0.6 to 1.2 V, depending on the layer, so only the mean of many is a prediction. A state's shares are as the DFT code divides it among the atoms, and another division would give other shares.", "zero_of_the_shifts": "The blank only adds HfO₂ to HfO₂, which should shift nothing, yet its vacuum step lies 0.26 ± 0.05 V from that of the stack with no layer, for an unknown cause. So the zero of these shifts is unsure by about that much, and those from the blank were mostly more negative than the measured ones.", "threshold_shift_of_all_cells_V": {"mean": -1.077, "standard_error": 0.077, "cells": 126, "mean_from_the_stack_with_no_layer": -0.805}, "r2SCAN": {"vacuum_step_hafnia_less_silica_eV": -1.29, "slab_gap_eV": 4.353, "highest_filled_state_shares": {"O": 0.92, "Si": 0.04, "Hf": 0.02, "Li": 0.02, "Ba": 0.0}, "lowest_empty_state_shares": {"O": 0.39, "Si": 0.0, "Hf": 0.61, "Li": 0.0, "Ba": 0.0}, "threshold_shift_V": 0.542, "largest_force_left_eV_per_angstrom": 0.585, "dopants": {"Ba": {"effective_coordination_number": 5.71, "oxygen_bond_angstrom": 2.706, "share_of_its_oxygens_on_Si": 0.69, "share_of_its_oxygens_on_Hf": 0.38}, "Li": {"effective_coordination_number": 3.12, "oxygen_bond_angstrom": 1.976, "share_of_its_oxygens_on_Si": 0.47, "share_of_its_oxygens_on_Hf": 0.53}}, "Si_O_Si_bridges": 44, "oxygens_on_one_Si": 8, "O_O_bonds": 0}, "structure_from_the_learned_potentials": {"cell_angstrom": [10.5, 10.5, 28.0], "elements": "O Si Si O Si Si O O O O O O O O Si Si O Si O O Si O Si O O O O O O O O O Si Si Si Si O Si O O O O O O O O O Si Si Si O O Si O Si Si Si O O Si O Si O O O O O O O O Si O O O O Hf O Hf Hf O O Hf O O Hf O O O O O O O O O Hf O O O O Hf Hf O Hf Hf Hf O O Hf O Hf O O Hf Hf Hf O Hf O Hf Hf O Hf O O O O O O O O O O O O Hf O O Hf O O Hf Hf O O Li O Li Ba Li O O O Ba Li Li Li O", "tags": "0011110101001001111010101000011110000011100111111000010001011110000010012121122121112112222211121212122112222122222112121111111221211112222112121111111111111", "positions_angstrom": [[3.792, 8.636, 7.785], [7.759, 6.128, 6.052], [9.88, 1.014, 9.595], [5.224, 9.376, 12.275], [0.005, 8.695, 9.017], [1.878, 9.774, 10.841], [2.529, 9.743, 5.856], [4.052, 5.411, 9.989], [0.84, 8.974, 7.659], [9.583, 7.351, 9.198], [9.82, 1.981, 8.187], [0.315, 0.647, 6.168], [1.09, 8.504, 10.207], [5.934, 2.507, 5.761], [5.158, 8.145, 8.526], [5.54, 0.452, 12.009], [7.676, 3.792, 12.181], [3.196, 1.139, 9.206], [4.072, 1.151, 12.254], [5.305, 6.587, 8.144], [1.012, 3.244, 13.893], [7.894, 6.068, 7.663], [4.942, 6.462, 10.876], [7.062, 10.428, 5.716], [6.495, 3.194, 9.833], [6.581, 5.103, 5.604], [7.075, 1.338, 7.914], [5.059, 8.904, 5.478], [7.426, 7.683, 5.643], [5.166, 7.947, 10.126], [2.5, 9.222, 12.278], [6.098, 0.676, 10.477], [7.281, 4.342, 10.703], [0.003, 4.905, 6.191], [1.467, 10.311, 6.941], [2.9, 5.617, 5.985], [6.392, 8.9, 7.784], [5.436, 4.038, 6.069], [4.156, 3.764, 12.359], [4.159, 6.96, 12.208], [8.913, 1.636, 10.644], [0.161, 3.307, 6.038], [8.515, 2.015, 5.865], [6.397, 5.725, 11.01], [0.878, 2.259, 15.23], [0.784, 0.518, 10.612], [2.94, 2.376, 10.246], [8.534, 4.002, 13.566], [6.113, 1.695, 9.199], [7.073, 1.446, 6.295], [10.377, 5.223, 7.79], [4.625, 1.343, 8.493], [3.629, 8.592, 6.149], [8.6, 4.998, 9.913], [6.535, 8.962, 6.145], [9.963, 1.967, 6.567], [4.356, 5.309, 8.409], [1.893, 2.356, 12.793], [9.2, 5.596, 5.47], [3.286, 2.56, 11.867], [3.202, 10.237, 10.036], [3.954, 8.49, 12.792], [9.5, 9.956, 9.152], [1.372, 5.433, 5.517], [4.016, 4.548, 5.398], [2.956, 5.472, 7.61], [5.168, 4.098, 7.684], [2.117, 0.875, 8.014], [9.969, 3.254, 13.317], [3.246, 7.139, 5.577], [9.157, 5.873, 8.643], [6.546, 0.975, 13.119], [4.202, 7.611, 22.602], [0.983, 1.24, 18.237], [0.705, 10.425, 22.557], [5.76, 10.496, 18.357], [4.196, 9.345, 19.023], [0.704, 3.806, 21.067], [4.205, 9.057, 21.08], [9.533, 4.246, 16.831], [5.957, 5.22, 20.586], [2.48, 5.42, 18.351], [9.391, 6.887, 16.876], [7.605, 8.122, 15.165], [4.204, 3.805, 21.07], [3.912, 1.052, 17.73], [2.272, 9.295, 16.837], [5.956, 10.47, 20.596], [0.704, 5.171, 22.542], [7.702, 10.425, 22.557], [7.706, 5.172, 22.542], [2.455, 5.219, 20.586], [7.462, 6.736, 18.435], [0.717, 6.562, 18.654], [2.472, 10.338, 18.489], [7.702, 2.367, 22.598], [9.55, 9.442, 16.923], [7.702, 7.612, 22.601], [9.138, 1.786, 17.431], [5.953, 6.467, 22.172], [7.85, 8.284, 17.14], [4.202, 2.365, 22.6], [0.704, 9.059, 21.082], [0.567, 2.901, 17.161], [7.721, 3.176, 16.882], [2.455, 2.691, 20.785], [9.454, 7.944, 20.791], [7.704, 9.058, 21.081], [9.453, 10.471, 20.601], [5.859, 5.474, 18.547], [5.953, 7.944, 20.789], [2.454, 10.472, 20.598], [9.453, 6.466, 22.172], [9.452, 1.224, 22.181], [2.454, 6.467, 22.172], [0.683, 9.265, 18.96], [9.449, 5.52, 18.438], [0.704, 2.367, 22.597], [9.652, 0.153, 18.474], [5.954, 1.22, 22.179], [7.751, 3.245, 14.796], [9.212, 7.422, 14.227], [2.229, 6.535, 16.664], [5.966, 9.185, 16.92], [8.788, 5.558, 13.804], [6.326, 1.778, 17.485], [7.757, 4.106, 18.839], [9.453, 2.692, 20.787], [4.208, 10.423, 22.554], [4.001, 8.515, 14.387], [4.205, 5.171, 22.543], [4.236, 6.533, 18.294], [0.594, 4.053, 18.914], [4.323, 2.603, 15.158], [0.747, 7.89, 16.991], [9.455, 5.219, 20.585], [5.952, 2.692, 20.786], [7.703, 3.806, 21.068], [2.455, 7.945, 20.79], [4.29, 4.015, 18.956], [4.432, 2.898, 17.046], [2.454, 1.222, 22.18], [7.728, 9.699, 18.827], [0.704, 7.611, 22.601], [3.749, 7.835, 16.863], [5.964, 4.358, 16.854], [5.84, 8.827, 14.956], [9.018, 0.603, 12.856], [5.822, 2.587, 13.867], [1.708, 4.617, 14.208], [9.096, 8.411, 12.601], [2.486, 3.731, 17.128], [2.836, 0.396, 14.72], [1.808, 6.312, 14.826], [8.569, 7.603, 11.083], [3.578, 4.148, 14.06], [0.517, 7.779, 14.959]]}, "structure_after_r2SCAN": {"cell_angstrom": [10.5, 10.5, 28.0], "elements": "O Si Si O Si Si O O O O O O O O Si Si O Si O O Si O Si O O O O O O O O O Si Si Si Si O Si O O O O O O O O O Si Si Si O O Si O Si Si Si O O Si O Si O O O O O O O O Si O O O O Hf O Hf Hf O O Hf O O Hf O O O O O O O O O Hf O O O O Hf Hf O Hf Hf Hf O O Hf O Hf O O Hf Hf Hf O Hf O Hf Hf O Hf O O O O O O O O O O O O Hf O O Hf O O Hf Hf O O Li O Li Ba Li O O O Ba Li Li Li O", "tags": "0011110101001001111010101000011110000011100111111000010001011110000010012121122121112112222211121212122112222122222112121111111221211112222112121111111111111", "positions_angstrom": [[3.792, 8.636, 7.785], [7.759, 6.128, 6.052], [9.885, 1.046, 9.6], [5.174, 9.557, 12.268], [0.006, 8.667, 9.017], [1.844, 9.874, 10.817], [2.529, 9.743, 5.856], [3.961, 5.541, 9.967], [0.84, 8.974, 7.659], [9.626, 7.339, 9.132], [9.82, 1.981, 8.187], [0.315, 0.647, 6.168], [1.081, 8.581, 10.221], [5.934, 2.507, 5.761], [5.158, 8.145, 8.526], [5.473, 0.625, 11.958], [7.607, 3.914, 12.088], [3.179, 1.2, 9.17], [4.005, 1.368, 12.042], [5.305, 6.587, 8.144], [1.053, 3.819, 13.553], [7.894, 6.068, 7.663], [4.892, 6.554, 10.862], [7.062, 10.428, 5.716], [6.432, 3.217, 9.801], [6.581, 5.103, 5.604], [7.075, 1.338, 7.914], [5.059, 8.904, 5.478], [7.426, 7.683, 5.643], [5.146, 8.033, 10.124], [2.464, 9.36, 12.258], [6.157, 0.683, 10.454], [7.212, 4.425, 10.6], [0.003, 4.905, 6.191], [1.467, 10.311, 6.941], [2.9, 5.617, 5.985], [6.392, 8.9, 7.784], [5.436, 4.038, 6.069], [4.3, 3.942, 12.091], [4.163, 7.106, 12.227], [8.814, 1.565, 10.612], [0.161, 3.307, 6.038], [8.515, 2.015, 5.865], [6.311, 5.767, 10.904], [0.877, 2.933, 14.938], [0.79, 0.636, 10.522], [2.914, 2.55, 10.053], [8.538, 4.553, 13.291], [6.105, 1.725, 9.17], [7.073, 1.446, 6.295], [10.377, 5.223, 7.79], [4.625, 1.343, 8.493], [3.629, 8.592, 6.149], [8.574, 4.953, 9.847], [6.535, 8.962, 6.145], [9.963, 1.967, 6.567], [4.356, 5.309, 8.409], [1.895, 2.794, 12.536], [9.2, 5.596, 5.47], [3.295, 2.822, 11.639], [3.188, 10.328, 10.041], [3.905, 8.661, 12.778], [9.483, 9.955, 9.146], [1.372, 5.433, 5.517], [4.016, 4.548, 5.398], [2.956, 5.472, 7.61], [5.168, 4.098, 7.684], [2.117, 0.875, 8.014], [10.005, 3.889, 12.99], [3.246, 7.139, 5.577], [9.157, 5.873, 8.643], [6.332, 1.211, 13.16], [4.105, 8.499, 22.215], [0.905, 2.02, 17.868], [0.608, 11.313, 22.17], [5.677, 11.31, 17.959], [4.122, 10.176, 18.636], [0.607, 4.694, 20.68], [4.108, 9.945, 20.693], [9.465, 5.055, 16.49], [5.859, 6.108, 20.199], [2.364, 6.225, 17.942], [9.264, 7.689, 16.545], [7.527, 8.808, 14.741], [4.106, 4.693, 20.683], [3.786, 1.81, 17.251], [2.138, 10.018, 16.441], [5.859, 11.358, 20.209], [0.606, 6.059, 22.156], [7.605, 11.313, 22.17], [7.609, 6.06, 22.156], [2.357, 6.107, 20.2], [7.293, 7.601, 18.021], [0.644, 7.405, 18.247], [2.375, 11.084, 18.091], [7.604, 3.255, 22.211], [9.453, 10.258, 16.485], [7.604, 8.5, 22.214], [9.052, 2.591, 17.114], [5.856, 7.355, 21.786], [7.748, 9.104, 16.715], [4.105, 3.253, 22.214], [0.607, 9.947, 20.696], [0.484, 3.681, 16.828], [7.638, 3.98, 16.618], [2.358, 3.578, 20.398], [9.357, 8.832, 20.404], [7.607, 9.946, 20.694], [9.356, 11.359, 20.214], [5.725, 6.335, 18.138], [5.856, 8.832, 20.403], [2.356, 11.36, 20.211], [9.356, 7.354, 21.786], [9.355, 2.112, 21.795], [2.356, 7.355, 21.786], [0.578, 10.081, 18.585], [9.366, 6.35, 18.069], [0.607, 3.255, 22.21], [9.567, 0.93, 18.087], [5.856, 2.108, 21.792], [7.849, 3.854, 14.59], [9.002, 8.078, 13.647], [2.018, 7.207, 16.179], [5.963, 10.149, 16.427], [8.616, 6.147, 13.288], [6.207, 2.638, 17.235], [7.664, 4.984, 18.488], [9.356, 3.58, 20.4], [4.111, 11.311, 22.167], [3.96, 8.794, 14.359], [4.108, 6.059, 22.156], [4.089, 7.364, 17.802], [0.516, 4.895, 18.54], [4.288, 3.354, 14.823], [0.615, 8.622, 16.511], [9.358, 6.107, 20.198], [5.855, 3.58, 20.399], [7.605, 4.694, 20.681], [2.357, 8.833, 20.403], [4.178, 4.876, 18.571], [4.34, 3.704, 16.698], [2.357, 2.11, 21.793], [7.64, 10.494, 18.448], [0.607, 8.499, 22.214], [3.59, 8.373, 16.161], [5.885, 5.17, 16.485], [5.876, 9.649, 14.45], [8.914, 1.248, 13.075], [5.659, 3.134, 13.416], [1.778, 5.206, 13.704], [8.848, 9.292, 12.191], [2.389, 4.507, 16.766], [3.0, 1.04, 14.555], [1.56, 6.891, 14.378], [8.03, 9.709, 10.452], [3.638, 4.815, 13.603], [0.272, 8.438, 14.476]]}, "run_times": ["melt and quench of 2 cells with the learned potential PET-MAD, 64 runs (157 atoms): 1,957 to 4,808 s each on 4 vCPUs (AMD EPYC, Intel Xeon).", "r²SCAN relaxation, 126 runs (157 atoms): 85 to 944 s each on 16 vCPUs (AMD EPYC, Intel Xeon).", "HSE06 single point, 4 runs (157 atoms): 383 to 562 s each on 16 vCPUs (AMD EPYC)."]}